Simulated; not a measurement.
{"formula": "YCoRh", "space_group": "Imma", "property": "relaxed structure and formation energy", "method": {"name": "r²SCAN", "program": "dft", "known_error": "On magnetic metals in our tests, it missed measured formation enthalpies by 0.08 eV per atom and volumes by 2% on average. Its competing phases and elements may have used any of our builds. Put on one zero, their energies agreed within 0.13 meV per atom in nine of ten, but about one magnetic run in fifty ended in another state."}, "notes": ["A learned potential took the relaxation's first steps, and DFT finished it. No distortion of lower symmetry was looked for, except any that an order of spins or orbitals brings, so the crystal may be unstable against one.", "The hull is built from a list of measured and predicted phases of these elements, in the same method. Most of those were relaxed by a learned potential and then loosely by DFT, which in a few left the potential's cell as it was.", "In our tests the cohesive energies of 22 transition metals missed by 0.4 eV per atom on average, and a compound carries its elements' errors in proportion.", "The states at the Fermi level are averaged over about 0.1 eV.", "The formation energy is relative to hcp Y (ferromagnetic in r²SCAN, unlike the real metal; the moments lower that metal by about 40 meV per Y atom), ferromagnetic fcc Co (lower in r²SCAN than its usual form) and fcc Rh.", "Our list of phases has no other structure of this formula, so none was compared.", "r²SCAN puts the magnetic metals Cr, Fe and Co too low in energy beside many of their compounds, so one that has been made can seem unstable, most of all where that element is among its competing phases. In our tests, the formation energies of CoSb, Co₂P, Zr₂Co, HfCo₂, FeGe, FeSi and Cr₃Si lay about 0.1 to 0.2 eV per atom above measured ones, but those of Pt's alloys with Cr or Fe (CrPt₃, FePt, FePt₃ and Fe₃Pt) lay about as far below.", "r²SCAN can give a metal moments that are too large, or that the real one lacks, and can choose the wrong order."], "structure": {"cell": {"a": 4.948, "b": 5.613, "c": 7.259}, "sites": [["Y", "4e", 0, 0.25, 0.6168], ["Co", "4c", 0.25, 0.25, 0.25], ["Rh", "4a", 0, 0, 0]], "relaxed_in": "r²SCAN", "before_relaxation": {"source": "a calculated one from the Alexandria database", "space_group": "Imma", "cell": {"a": 4.985, "b": 5.452, "c": 7.416}, "sites": [["Y", "4e", 0, 0.25, 0.6194], ["Co", "4c", 0.25, 0.25, 0.25], ["Rh", "4a", 0, 0, 0]]}}, "values": {"formation_energy_eV_per_atom": -0.49, "energy_above_hull_meV_per_atom": 93, "cohesive_energy_eV_per_atom": 5.25, "band_gap_eV": 0.0, "states_at_fermi_level_per_eV_per_atom": 0.52, "unenhanced_sommerfeld_coefficient_mJ_per_K2_per_mol_of_atoms": 1.22, "density_g_per_cm3": 8.26, "volume_Å3_per_atom": 16.8, "magnetic_order": "ferromagnetic", "kind_of_order_is_decided_in_this_method": true, "net_moment_μB_per_formula_unit": 1.77, "dimensions_of_bonding": 3, "is_polar": false, "nearest_neighbours_Å": {"Co–Co": 2.47, "Co–Rh": 2.61, "Y–Co": 2.94}, "neighbours": {"Y": "6 Co (2 at 2.94 and 4 at 3.22 Å), 6 Rh (4 at 2.97 and 2 at 3.12 Å) and 4 Y (2 at 3.14 and 2 at 3.28 Å)", "Co": "2 Co at 2.47 Å, 4 Rh at 2.61 Å and 6 Y (2 at 2.94 and 4 at 3.22 Å) [icosahedron]", "Rh": "4 Co at 2.61 Å, 2 Rh at 2.81 Å and 6 Y (4 at 2.97 and 2 at 3.12 Å) [icosahedron]"}, "lowest_mixture_of_other_formulas": [{"formula": "YRh", "space_group": "Pm-3m", "share_of_atoms": 0.667, "formation_energy_eV_per_atom": -0.874, "structure_is_from": "the Materials Project"}, {"formula": "Co", "share_of_atoms": 0.333}], "energy_above_that_mixture_meV_per_atom": 93}, "run_times": {"relaxation_and_ground_state": ["The learned potential PET-OMat, first guess at the structure, which DFT may not use (6 atoms): 10 s on 4 vCPUs (AMD EPYC).", "r²SCAN single point, 5 runs: from 6 s (6 atoms, 5×5×5 k-mesh, spin-polarised) to 17 s (12 atoms, 50 k-points, spin-polarised) on 4 vCPUs, summing to 55 s.", "r²SCAN single point, 13 runs (spin-polarised): from 11 s (6 atoms, 10×10×10 k-mesh) to 94 s (24 atoms, 256 k-points) on 16 vCPUs (Intel Xeon), summing to 7.4 min.", "r²SCAN relaxation, 6 runs (spin-polarised): from 18 s (6 atoms, 384 k-points, 7 steps) to 2.0 min (24 atoms, 96 k-points, 5 steps) on 16 vCPUs (Intel Xeon), summing to 4.7 min.", "r²SCAN single point with band energies (6 atoms, 1,024 k-points, bands at 348 k-points, spin-polarised): 20 s on 16 vCPUs (Intel Xeon).", "Together these used 3.4 vCPU-hours."]}}